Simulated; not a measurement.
{"step": "Ni(tmeda)Cl2* → Ni(tmeda)Cl* + Cl*", "abbreviations": {"tmeda": "tetramethylethylenediamine, C6H16N2"}, "face": "NiAl(100)", "about": "Part of a network of reactions for the thermal atomic layer deposition of NiAl on itself. The slab was cut from the crystal at rev-vdW-DF2's lattice (a = 2.881 Å), and is 8.6 Å thick, with its lowest 57% of atoms held and Al outermost. In rev-vdW-DF2 its surface energy is 26% above that of the lowest face that was tried, (110), at chemical potentials midway between those of the film's equilibria with its two neighbouring solids. In rev-vdW-DF2's tests of this slab with Cl, CO and an adatom, a finer k-mesh than the energies' moved an energy of adsorption by up to 0.02 eV (1.4%), a wider cell (where the site was the same) by 0.007 eV (0.4%), and more held layers by 0.03 eV (1.9%), where the percentages are of those energies' mean size.", "method": "Plane-wave PAW DFT in our DFT code. rev-vdW-DF2 made the structures and vibrations, from starts that learned potentials proposed, and r²SCAN+rVV10, optB88-vdW and RPBE are single points on those structures. optB88-vdW is close kin to rev-vdW-DF2, so their agreement shows little, and RPBE has no dispersion, so it binds large fragments too weakly. A star marks what is adsorbed. Each fragment is alone in its cell on a clean face, where a film that grows is crowded and rough. Energies are electronic, with no zero-point energy unless they say so. The slab is Al72Ni54, with its lowest 72 atoms held, in a cell of 1.49 nm² by 30 Å, with a dipole correction. Its k-mesh is 2×2 shifted for structures and 3×3 shifted for energies, which are extrapolated from a Gaussian smearing of 0.2 eV. Each energy had a search for lower electronic states. rev-vdW-DF2's also tested for a magnet, and the other methods have spin only where it found one. Wavenumbers are with the slab held still, so by the reduced mass the stretch of a bond to one of its atoms is too low, by up to about half where that atom is much the lighter. Reactants and products are each at their lowest found, and apart, from runs that aren't among those timed here. For a metal complex that any cycle doses, a whole silane, H2, O2, O3 and N2O, that is only among the forms in which it lands from the gas. Free molecules and solids were relaxed in rev-vdW-DF2 too, in cells and meshes of their own, and each method has one cutoff for them and the slab. Atoms count as bonded within 1.22 times the sum of their covalent radii plus 0.1 Å, and hollows of different stacking aren't told apart.", "search": "The learned potential PET-MAD began 18 scans and 40 guesses with the bonds half made, and refined the lowest. A second search began from a low pose of Ni(tmeda)Cl2* that DFT had relaxed. DFT tried 1 of the lowest paths, and a lower one may exist. Moves between sites and conformers are taken to be faster than the step. One calculator jumped between all these structures, which is the likely cause of any warning on its trajectory's energy.", "known_errors": ["Against 15 barriers of small molecules on Ru, Rh, Ir and NiAl, derived from measurements (three are those of functionals that match molecular beams, one of them RPBE), the mean absolute error was 0.41 eV (46% of the mean size) in rev-vdW-DF2, 0.50 (55%) in r²SCAN+rVV10, 0.35 (39%) in optB88-vdW and 0.16 (18%) in RPBE. On average rev-vdW-DF2 put the 7 from the gas 0.56 eV (77%) too low, the 5 splittings on the surface 0.29 eV (31%) too low and the 3 recombinations 0.28 eV (22%) too high. In rev-vdW-DF2, 29 differences between them of over 0.2 eV (0.87 on average) were 58% off, and 86% had the right sign. So rev-vdW-DF2 missed our pass mark (0.2 eV and 25%, with differences under 50% off and 85% right in sign). RPBE met it. Trends between faces are barely tested. No measured case had a halogen, a precursor or a large ligand, or was on Mo or a silicide.", "In all 26 whole reactions that were checked against tabulated enthalpies (of metal halides, carbonyls and RuO₄), all four methods put the way from the gaseous precursor to the film too far uphill, by a mean 1.6 to 1.9 eV a molecule (47% to 57% of the mean size). Their spread doesn't show this error, and how it's shared among the steps is unknown.", "A random 162 steps were searched again on PET-MAD alone, about three times as hard and from another seed. In rev-vdW-DF2 its top was over 0.1 eV lower (about 14% of a typical barrier) in 24, and that much higher in 11. Only 10 of the lower ones were converged saddles that lead to the products, and those were at most 0.5 eV lower.", "As a test of the program alone, VASP made r²SCAN+rVV10 single points on the same structures for 1099 steps of smaller fragments without spin. Its barriers differed from our DFT code's by a mean 0.004 eV (0.6% of their mean size), and by at most 0.03."], "outcome": "The top is a saddle that was converged on DFT's forces, with a negative curvature along its mode. DFT relaxations from its two sides gave the structures before and after it. Those could stop at 0.05 eV/Å, so either may be a shelf and no true minimum. The Ni–Cl distance is already 2.67 Å in the minimum before this saddle, which is past what counts as a bond. DFT also followed that first stretch, and its top lies 0.09 eV lower in rev-vdW-DF2, though that is no converged saddle.", "top_above_the_reactants_eV": {"rev-vdW-DF2": 0.1, "r²SCAN+rVV10": 0.16, "optB88-vdW": 0.09, "RPBE": 0.08, "range": "0.08 eV, 74% of their mean size (0.07 eV without RPBE)"}, "top_above_the_free_molecule_eV": {"rev-vdW-DF2": -5.11, "r²SCAN+rVV10": -4.69, "optB88-vdW": -5.22, "RPBE": -3.22, "range": "2.00 eV, 44% of their mean size (0.53 eV without RPBE)", "signs": "agree"}, "reaction_energy_eV": {"rev-vdW-DF2": -0.32, "r²SCAN+rVV10": -0.29, "optB88-vdW": -0.3, "RPBE": -0.42, "range": "0.13 eV, 39% of their mean size (0.03 eV without RPBE)", "signs": "agree"}, "rates": {"about": "By transition-state theory, at kT/h over the highest in free energy of the top and the two sides, with no tunnelling, diffusion or count of equivalent paths. Where two fragments meet, a constant is per site, and is to be multiplied by both coverages. The adsorbate's atoms vibrate harmonically on a rigid slab, with imaginary modes and those under 50 cm⁻¹ raised to that, which understates the entropy of what is loosely bound.", "°C": [200, 300, 400], "forward": {"rev-vdW-DF2_zero_point_change_to_the_top_eV": -0.01, "rev-vdW-DF2_prefactor_over_the_top_at_300_°C_per_s": "3.2e+12", "log10_rate_constant_per_s": {"rev-vdW-DF2": [11.6, 11.7, 11.9], "r²SCAN+rVV10": [10.9, 11.2, 11.4], "optB88-vdW": [11.6, 11.7, 11.9], "RPBE": [11.8, 11.9, 12.0], "range": [0.9, 0.7, 0.6], "range_without_RPBE": [0.7, 0.5, 0.5]}}, "backward": {"rev-vdW-DF2_zero_point_change_to_the_top_eV": -0.01, "rev-vdW-DF2_prefactor_over_the_top_at_300_°C_per_s": "3.5e+12", "log10_rate_constant_per_s": {"rev-vdW-DF2": [8.2, 9.0, 9.5], "r²SCAN+rVV10": [7.9, 8.7, 9.3], "optB88-vdW": [8.4, 9.1, 9.6], "RPBE": [7.4, 8.3, 8.9], "range": [1.0, 0.8, 0.7], "range_without_RPBE": [0.5, 0.4, 0.3]}}, "from_the_gas": {"about": "Of an ideal gas that is trapped at every collision, and then either leaves or takes this step, on 15 sites a nm².", "collisions_per_site_and_s_at_10_Pa": [5200.0, 4700.0, 4300.0], "log10_chance_per_collision": {"rev-vdW-DF2": [0.0, 0.0, 0.0], "r²SCAN+rVV10": [0.0, 0.0, 0.0], "optB88-vdW": [0.0, 0.0, 0.0], "RPBE": [0.0, 0.0, 0.0], "range": [0.0, 0.0, 0.0], "range_without_RPBE": [0.0, 0.0, 0.0]}}}, "in_rev-vdW-DF2": {"apart": {"Ni(tmeda)Cl2*": "Ni to 4 Al; N to 1 Al; Cl to 1 Al (×2)", "Ni(tmeda)Cl*": "Ni to 4 Al and 1 Ni; N to 1 Al; Cl to 1 Al", "Cl*": "Cl to 2 Al"}, "along_the_path": {"before": {"eV_against_the_top_on_the_structures_mesh": -0.09, "parting_Ni1–Cl26_Å": 2.67, "bonded": "Ni to 4 Al; N to 1 Al; Cl to 1 Al (×2)"}, "top": {"eV_against_the_top_on_the_structures_mesh": 0.0, "parting_Ni1–Cl26_Å": 3.23, "bonded": "Ni to 4 Al and 1 Ni; N to 1 Al; Cl to 1 Al (×2)"}, "after": {"eV_against_the_top_on_the_structures_mesh": -0.33, "parting_Ni1–Cl26_Å": 4.59, "bonded": "Ni to 4 Al; N to 1 Al; Cl to 1 Al (×2)"}}, "at_the_top": {"bonds_to_the_slab_Å": {"Ni1–Al(s)": [2.35, 2.4, 2.6, 2.66], "Ni1–Ni(s)": [2.77], "N17–Al(s)": [2.24], "Cl26–Al(s)": [2.32], "Cl27–Al(s)": [2.27]}, "own_bonds_Å": {"Ni1–N6": 2.15, "C2–N6": 1.48, "N6–C7": 1.49, "N6–C11": 1.48, "C11–C14": 1.52, "C14–N17": 1.5, "N17–C18": 1.49, "N17–C22": 1.49, "Ni1–Cl27": 2.42}, "bader_charge_e": -2.48, "bader_charges_e": {"Ni1": -0.75, "C2": 0.3, "N6": -0.92, "C7": 0.28, "C11": 0.29, "C14": 0.27, "N17": -1.09, "C18": 0.26, "C22": 0.27, "Cl26": -0.84, "Cl27": -0.79}, "work_function_eV": {"clean": 4.24, "with_it": 3.19}, "d_band_centre_of_the_bonded_atoms_when_clean_eV": -1.97, "largest_move_of_a_slab_atom_Å": 0.19, "wavenumbers_cm-1": "57i 54 66 70 77 98 114 134 143 154 159 165 196 212 222 223 234 260 264 290 300 309 333 343 347 440 449 471 492 523 782 805 846 956 970 990 1004 1050 1061 1076 1092 1115 1129 1169 1174 1209 1221 1261 1295 1331 1372 1385 1392 1405 1409 1419 1421 1425 1426 1434 1438 1440 1447 1448 1458 2856 2880 2886 2891 2893 2901 2904 2929 2968 2976 2980 3016 3018 3022 3058 3071", "structure_Å": "Ni1 0.00 0.00 1.44; C2 0.51 0.15 4.41; H3 1.26 -0.63 4.23; H4 0.77 0.71 5.33; H5 -0.46 -0.33 4.54; N6 0.44 1.07 3.25; C7 -0.62 2.07 3.53; H8 -1.59 1.56 3.62; H9 -0.68 2.79 2.71; H10 -0.39 2.60 4.47; C11 1.70 1.84 3.13; H12 1.78 2.52 4.01; H13 1.61 2.48 2.24; C14 2.95 0.98 3.04; H15 2.75 0.07 2.44; H16 3.26 0.65 4.04; N17 4.12 1.69 2.41; C18 5.32 0.91 2.79; H19 5.44 0.90 3.88; H20 5.22 -0.13 2.43; H21 6.21 1.36 2.34; C22 4.28 3.04 3.01; H23 5.22 3.47 2.66; H24 4.31 2.97 4.11; H25 3.46 3.71 2.70; Cl26 -3.14 0.26 2.12; Cl27 -0.14 -2.24 2.36; Ni(s) -0.18 -0.29 -1.31; Al(s) -0.12 1.82 -0.04; Al(s) 1.89 -0.24 -0.03; Al(s) -2.19 -0.22 0.06; Al(s) -0.15 -2.29 0.10; Al(s) 3.96 1.80 0.18"}}, "notes": ["Whatever has over nine atoms other than H is in a wider cell than the rest. Each energy is taken against its own cell's clean slab."], "doubts": ["Some of these results are doubtful; see the notes after them."], "notes_on_the_results": {"doubts": ["Each method takes the free molecule at its own lowest spin, with 0 unpaired electrons in rev-vdW-DF2, but 2 in r²SCAN+rVV10 and 2 in RPBE. On the surface they all began from rev-vdW-DF2's spin, so one that favours another may bind it too weakly, by up to several tenths of an eV.", "On PET-MAD the molecule broke as it landed in 37 of 112 tries, so it probably also has a faster way to split than this one."]}, "run_times": ["a search for a fragment's poses with the learned potential PET-MAD (153 atoms): 1,703 s on 16 vCPUs (AMD EPYC).", "a search for a step's saddles with the learned potential PET-MAD, 2 runs (153 atoms): 1,722 to 2,500 s each on 16 vCPUs (Intel Xeon).", "rev-vdW-DF2 search for a saddle and its ends in our DFT code, with the learned potential PET-MAD choosing the steps, 3 runs (153 atoms): 628 to 3,627 s each on 16 vCPUs (AMD EPYC, Intel Xeon).", "rev-vdW-DF2 relaxation of a slab in our DFT code (126 atoms): 69 s on 16 vCPUs (Intel Xeon).", "rev-vdW-DF2 single point on a slab in our DFT code, with a search for lower electronic states, 3 runs (126 to 153 atoms): 56 to 1,028 s each on 16 vCPUs (Intel Xeon).", "r²SCAN+rVV10 single point on a slab in our DFT code, with a search for lower electronic states, 2 runs (126 to 153 atoms): 351 to 938 s each on 16 vCPUs (AMD EPYC, Intel Xeon).", "optB88-vdW single point on a slab in our DFT code, with a search for lower electronic states, 2 runs (126 to 153 atoms): 231 to 435 s each on 16 vCPUs (Intel Xeon).", "RPBE single point on a slab in our DFT code, with a search for lower electronic states, 2 runs (126 to 153 atoms): 76 to 121 s each on 16 vCPUs (AMD EPYC, Intel Xeon).", "rev-vdW-DF2 relaxation of a held top in our DFT code, with the learned potential PET-MAD choosing the steps (153 atoms): 505 s on 16 vCPUs (Intel Xeon).", "rev-vdW-DF2 force constants of an adsorbate by finite differences in our DFT code, 5 runs (153 atoms): 925 to 2,465 s each on 16 vCPUs (AMD EPYC, Intel Xeon)."]}